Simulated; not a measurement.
{"formula": "Ba3YIr2O9", "space_group": "P6_3/mmc", "property": "surface energy and work function", "of": {"face": "(0 0 0 1)", "termination": "half a plane of Y, with BaO3 at 1.29 Å beneath it as cut"}, "method": {"name": "r²SCAN on a slab", "program": "dft", "known_error": "In our r²SCAN tests on four faces of Fe and Ni, work functions were 0.25 to 1.0 eV too low, and Fe's mean surface energy matched measurement; other magnets' are untested."}, "notes": ["The slab was started in the crystal's magnetic order, and no other was tried at the face.", "The surface stress is rough: in our test on one face of a metal, it went from 0.8 to 1.9 N/m with the mesh and the thickness.", "The cut leaves half of one plane on each side, and a face that ends in a whole plane can have very different values.", "The cut breaks 20.0 Ba–O (3.06 Å) and 10.0 Y–O (2.20 Å) bonds per nm², for the two new faces together.", "The slab is bare and stoichiometric. A learned potential (PET-OMat) chose its cut and starting positions, from which r²SCAN relaxed it. A reconstruction may have been missed, and no other thickness was tried.", "The values leave out spin–orbit coupling.", "The remaining notes are on the crystal's structure and ground state.", "Without a U, r²SCAN can turn an insulating oxide or halide with moments into a metal.", "r²SCAN can give a metal moments that are too large, or that the real one lacks, and can choose the wrong order."], "caution": "The crystal's structure or ground state is in some doubt; see the notes after the results.", "values": {"surface_energy_J_per_m2": 1.53, "work_function_eV": 1.82, "tensile_surface_stress_averaged_over_directions_N_per_m": 0.0, "outer_atoms_move_out_from_slab_middle_A": {"Y": -0.21}}, "structure": {"cell": {"a": 5.885, "c": 14.542}, "sites": [["Ba", "2b", 0, 0, 0.25], ["Ba", "4f", "1/3", "2/3", 0.0926], ["Y", "2a", 0, 0, 0], ["Ir", "4f", "1/3", "2/3", 0.6648], ["O", "6h", 0.5086, 0.0172, 0.25], ["O", "12k", 0.1766, 0.3532, 0.5873]], "relaxed_in": "r²SCAN", "starting_structure": "a calculated one from the Materials Project", "slab": {"atoms": 60, "thickness_A": 14.5, "surface_cell": {"a": 5.89, "b": 10.19, "gamma": 90.0}}}, "ground_state": {"method": "r²SCAN", "program": "dft", "energy_above_hull_meV_per_atom": 0, "magnetic_order": "ferromagnetic", "kind_of_order_is_decided_in_this_method": false}, "notes_on_the_results": {"notes": ["Another cut of this face gives 1.33 J/m², as the mean of its two sides.", "The remaining notes are on the crystal's structure and ground state.", "The magnetic order is undecided, since the lowest states are too close to rank with confidence.", "Spin–orbit coupling takes the ground state's density of states at the Fermi level from 0.29 to 0.36 per eV per atom."]}, "run_times": {"this_property": ["The learned potential PET-OMat, first guess at the structure, which DFT may not use (30 atoms): 8 s on 4 vCPUs (AMD EPYC).", "The learned potential PET-OMat, screening and relaxations of candidate slabs, 4 runs: from 86 s (at most 96 atoms, 1 face) to 7.3 min (at most 162 atoms, 6 faces) on 16 vCPUs (AMD EPYC), summing to 15 min.", "r²SCAN relaxation in a fixed cell, 6 runs (spin-polarised, cell with vacuum): from 96 s (30 atoms, 49 k-points, 8 steps) to 23 min (90 atoms, 21 k-points, 10 steps) on 16 vCPUs (AMD EPYC), summing to 54 min.", "r²SCAN single point, 10 runs (spin-polarised): from 46 s (30 atoms, 500 k-points) to 19 min (90 atoms, 40 k-points, cell with vacuum) on 16 vCPUs (AMD EPYC), summing to 57 min.", "Together these used 33 vCPU-hours.", "These runs were for 6 cuts of its faces together."]}}